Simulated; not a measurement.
{"material": "amorphous Ge₀.₇Si₀.₃O₂ on monolayer WS₂", "family": "amorphous insulators on monolayer channels", "design": {"channel": "WS2", "host": "Ge", "guest": "Si", "share": 0.3, "nitrogen": 0}, "what": "one periodic stack of amorphous Ge₀.₇Si₀.₃O₂ and monolayer WS₂, with two interfaces", "formula": "W12Ge30H8O90S24Si13", "method": "A stack is periodic, with one perfect trigonal prismatic sheet of 12 formula units between the two faces of a film of the insulator. The film was melted and quenched alone by the learned potential PET-MAD, with every mass set to 25 u, and four hydrogens on each face, which extra anions balance (two H₂O in an oxide). Restraints kept it within 21 Å, the anions apart, and each hydrogen on an anion near its face. That potential, with D3's dispersion, laid the sheet on the film and set the stack's height. Then r²SCAN+rVV10 relaxed its atoms for up to about eight steps at Γ, and r²SCAN at one other k-point lined up the sheet and the film's middle by the potentials at their atoms. The insulator's edges are medians over 6 cells of the glass alone, which PET-MAD quenched and r²SCAN relaxed. They are from PBE0 with 1/ε∞ of exact exchange, in one snapshot of PET-MAD's zero-point and 300 K vibrations. The sheet is cut from the 2H crystal, as r²SCAN+rVV10 relaxes that. Its edges are the free sheet's in HSE06, each moved as spin–orbit coupling moves r²SCAN's. The code is our DFT code, but for the crystal, the spin–orbit shifts and the glass's ε∞, which are VASP's.", "check_against_measurements": {"summary": "This method failed its check, against 20 barriers for holes by photoemission on MoS₂ and WS₂ of one or more layers. A change of insulator was 1.31 eV off (root mean square), where 0.5 was allowed and predicting no change gives 1.28. The values were 1.0 eV off, and the worst, one each of TiO₂ and ZnO, 2.5 eV. Three changes of channel on silica were 0.95 eV off, against 0.57. Six conduction edges by internal photoemission were from 0.4 eV too low to 1.4 eV too high. These figures are from before hydrogen was tethered to the anions in the melt. The channel's gap, which the barrier for electrons subtracts, is unchecked, as are the density, the permittivity and the bonds.", "properties": {}}, "caveats": ["The barriers rest on the dipoles of the film's faces, which the potential and the assumed amount of hydrogen set, and the standard errors leave that out. The potential feels no long-range field, and nothing keeps a film unpolarised. So a stack's barriers are for the film's middle, between faces whose own can differ by 2 eV. An insulator that is grown on a sheet may meet it quite differently, and its screening of the sheet's gap isn't included.", "A stack has a gap if r²SCAN gives it over 0.3 eV at its one k-point. The others are averaged in, and the mean is unsound if they are the majority.", "By our own rule, a cell is partly crystallised if its cations' strongest Bragg peak is over half a perfect crystal's. Glassy ones have 0.15 to 0.4 of it, and some lie between.", "The hybrid's gaps of these glasses can miss those of real films by about 2 eV either way. Silica's is 9.9 eV against a measured 8.9 (Afanas'ev and Stesmans, 2000).", "The quick quench leaves defects in some films, such as molecules of water, or silicon with under four anions."], "this_stack": {"electron_barrier_ev": 0.682, "hole_barrier_ev": 4.673, "r2scan_gap_at_one_k_point_ev": 2.205}, "mean_of_all_stacks": {"electron_barrier_ev": 1.052, "hole_barrier_ev": 4.305, "percent_with_a_gap": 81.25}, "partly_crystallised": false, "strongest_bragg_peak_of_the_cations": 0.218, "closest_pair_across_without_hydrogen": {"atoms": "S–O", "angstrom": 3.0}, "hydrogens_on_no_anion": 0, "oxygens_with_two_or_more_hydrogens": 0, "silicons_with_under_four_anions": 0, "quench_ps": 14.7, "structure_from_learned_potential": {"lattice_angstrom": [[10.97, 0.0, 0.0], [-5.485, 9.5, 0.0], [0.0, 0.0, 29.026]], "sites_fractional": [["W", 0.1491, 0.6596, 0.0537], ["S", 0.8159, 0.327, 0.9999], ["S", 0.817, 0.3265, 0.1073], ["W", 0.3159, 0.9931, 0.0538], ["S", 0.9821, 0.6581, 0.0006], ["S", 0.9828, 0.6598, 0.1077], ["W", 0.1489, 0.1591, 0.0533], ["S", 0.8166, 0.8247, 0.9994], ["S", 0.8158, 0.8259, 0.1071], ["W", 0.3156, 0.4934, 0.0528], ["S", 0.9829, 0.1593, 0.9993], ["S", 0.9815, 0.1583, 0.1065], ["W", 0.4829, 0.8265, 0.0533], ["S", 0.1485, 0.4934, 0.9994], ["S", 0.1495, 0.4928, 0.1068], ["W", 0.4818, 0.3258, 0.0538], ["S", 0.1494, 0.9924, 0.9999], ["S", 0.1488, 0.9934, 0.1075], ["W", 0.6492, 0.6595, 0.0534], ["S", 0.3159, 0.3258, 0.9994], ["S", 0.3151, 0.3279, 0.1064], ["W", 0.8155, 0.9918, 0.053], ["S", 0.4831, 0.66, 0.9994], ["S", 0.4821, 0.6591, 0.1069], ["W", 0.6496, 0.1596, 0.0537], ["S", 0.3154, 0.8266, 0.9999], ["S", 0.3162, 0.826, 0.1074], ["W", 0.8158, 0.4927, 0.054], ["S", 0.4828, 0.1597, 0.0001], ["S", 0.4831, 0.1604, 0.1076], ["W", 0.9828, 0.8257, 0.0536], ["S", 0.6484, 0.4916, 0.0004], ["S", 0.6482, 0.4929, 0.1074], ["W", 0.9826, 0.3259, 0.0533], ["S", 0.6493, 0.9935, 0.9995], ["S", 0.65, 0.9931, 0.1072], ["O", 0.3103, 0.794, 0.4996], ["Ge", 0.6863, 0.6114, 0.5161], ["O", 0.9179, 0.1437, 0.3653], ["O", 0.072, 0.5483, 0.6414], ["O", 0.9179, 0.108, 0.5829], ["O", 0.0099, 0.6719, 0.7339], ["O", 0.0782, 0.8468, 0.3404], ["O", 0.5505, 0.2566, 0.4622], ["Si", 0.5693, 0.8753, 0.7734], ["O", 0.7574, 0.546, 0.4737], ["Si", 0.7069, 0.3736, 0.726], ["O", 0.7202, 0.2769, 0.2152], ["O", 0.438, 0.4246, 0.7599], ["O", 0.0212, 0.5694, 0.4719], ["O", 0.9729, 0.8966, 0.5779], ["Ge", 0.9872, 0.4933, 0.5877], ["Ge", 0.7493, 0.6748, 0.2434], ["Si", 0.8965, 0.7035, 0.8792], ["O", 0.7994, 0.566, 0.9108], ["O", 0.4425, 0.5468, 0.6753], ["O", 0.7734, 0.5524, 0.2114], ["O", 0.3157, 0.7555, 0.89], ["O", 0.8047, 0.0671, 0.2706], ["O", 0.2663, 0.001, 0.515], ["O", 0.1803, 0.1609, 0.5641], ["O", 0.0022, 0.2779, 0.6617], ["O", 0.473, 0.9026, 0.8091], ["O", 0.2066, 0.6606, 0.8026], ["O", 0.2691, 0.5982, 0.4194], ["O", 0.9732, 0.4098, 0.8046], ["Si", 0.1978, 0.2648, 0.2305], ["Si", 0.4775, 0.7049, 0.6896], ["Ge", 0.1919, 0.1079, 0.5085], ["O", 0.9752, 0.6384, 0.5691], ["O", 0.8639, 0.0295, 0.7111], ["Ge", 0.4774, 0.4244, 0.7015], ["O", 0.0081, 0.501, 0.2142], ["O", 0.4097, 0.629, 0.325], ["Si", 0.7114, 0.9816, 0.6896], ["O", 0.1764, 0.6614, 0.3369], ["Ge", 0.2678, 0.316, 0.7804], ["O", 0.6405, 0.9344, 0.3583], ["O", 0.7199, 0.6153, 0.5749], ["Ge", 0.8915, 0.7754, 0.3409], ["O", 0.1162, 0.3092, 0.1937], ["O", 0.7986, 0.7257, 0.7669], ["O", 0.8801, 0.7164, 0.6559], ["O", 0.0152, 0.0381, 0.4924], ["Ge", 0.9681, 0.3968, 0.4903], ["Ge", 0.0098, 0.3065, 0.3918], ["O", 0.9686, 0.643, 0.3906], ["O", 0.676, 0.1119, 0.4355], ["O", 0.6212, 0.991, 0.7324], ["Ge", 0.3343, 0.7668, 0.4426], ["Ge", 0.0305, 0.7933, 0.6905], ["O", 0.8627, 0.4494, 0.2952], ["Ge", 0.0393, 0.0847, 0.7018], ["O", 0.2865, 0.3981, 0.2648], ["O", 0.3729, 0.2454, 0.6852], ["O", 0.3039, 0.2288, 0.2019], ["O", 0.6507, 0.4602, 0.6945], ["O", 0.5715, 0.6325, 0.2452], ["Ge", 0.8912, 0.7216, 0.5961], ["O", 0.5773, 0.2197, 0.7377], ["Ge", 0.2601, 0.5715, 0.3594], ["Ge", 0.6181, 0.5051, 0.3703], ["O", 0.222, 0.4263, 0.8086], ["O", 0.1414, 0.2256, 0.7374], ["O", 0.8334, 0.3296, 0.5992], ["Ge", 0.4462, 0.5267, 0.2872], ["Ge", 0.8359, 0.8549, 0.8086], ["O", 0.747, 0.685, 0.3799], ["Si", 0.8864, 0.896, 0.4711], ["Si", 0.7938, 0.3615, 0.3421], ["O", 0.0333, 0.8058, 0.9096], ["O", 0.2796, 0.1956, 0.817], ["O", 0.3669, 0.7413, 0.664], ["Si", 0.1353, 0.4982, 0.7876], ["O", 0.5113, 0.4797, 0.5097], ["O", 0.1652, 0.3883, 0.3591], ["Si", 0.6358, 0.1796, 0.479], ["O", 0.3626, 0.8942, 0.5821], ["O", 0.0862, 0.0857, 0.6452], ["Ge", 0.924, 0.6398, 0.4489], ["Si", 0.1263, 0.7496, 0.3694], ["O", 0.5128, 0.8184, 0.4416], ["O", 0.8373, 0.3714, 0.7014], ["Ge", 0.6645, 0.9529, 0.4183], ["Ge", 0.9137, 0.9914, 0.2657], ["O", 0.951, 0.6593, 0.8327], ["Ge", 0.8364, 0.4456, 0.2356], ["O", 0.0877, 0.1209, 0.2579], ["O", 0.8517, 0.8527, 0.2251], ["Ge", 0.7694, 0.0813, 0.3293], ["O", 0.0189, 0.9767, 0.8101], ["O", 0.2883, 0.242, 0.4693], ["Si", 0.0363, 0.0616, 0.5923], ["O", 0.0592, 0.4385, 0.5432], ["O", 0.4798, 0.7241, 0.7461], ["O", 0.6358, 0.8188, 0.6723], ["Ge", 0.4152, 0.1241, 0.7107], ["O", 0.7549, 0.7902, 0.5041], ["O", 0.6944, 0.4011, 0.3714], ["Ge", 0.8658, 0.1989, 0.6197], ["O", 0.7555, 0.4514, 0.7756], ["Ge", 0.8813, 0.6269, 0.7771], ["O", 0.4925, 0.4532, 0.4134], ["O", 0.2943, 0.0102, 0.752], ["O", 0.9706, 0.8164, 0.4536], ["Ge", 0.4688, 0.3577, 0.4642], ["O", 0.8141, 0.9444, 0.4322], ["O", 0.1346, 0.4877, 0.7315], ["O", 0.7131, 0.0766, 0.6471], ["O", 0.1634, 0.8338, 0.651], ["O", 0.2491, 0.8364, 0.4077], ["O", 0.7048, 0.1976, 0.3267], ["O", 0.0484, 0.9373, 0.7214], ["O", 0.5323, 0.0552, 0.5149], ["O", 0.8206, 0.6584, 0.2948], ["O", 0.7088, 0.9023, 0.8021], ["O", 0.9165, 0.3906, 0.3786], ["O", 0.2313, 0.9188, 0.8397], ["O", 0.8845, 0.9227, 0.3215], ["O", 0.0248, 0.3112, 0.4519], ["Ge", 0.1964, 0.019, 0.7997], ["O", 0.7868, 0.2944, 0.5014], ["O", 0.8033, 0.7746, 0.8632], ["Ge", 0.0125, 0.4282, 0.6876], ["O", 0.5271, 0.4513, 0.318], ["O", 0.4409, 0.0321, 0.6671], ["Ge", 0.3077, 0.8105, 0.8343], ["Ge", 0.3349, 0.8703, 0.6411], ["Si", 0.369, 0.9405, 0.5289], ["H", 0.0826, 0.3728, 0.2024], ["H", 0.3341, 0.1709, 0.2172], ["H", 0.0755, 0.5659, 0.2361], ["H", 0.7351, 0.2078, 0.2311], ["H", 0.3614, 0.8314, 0.912], ["H", 0.9455, 0.4431, 0.8309], ["H", 0.7017, 0.5114, 0.9026], ["H", 0.1164, 0.8617, 0.8908]]}, "structure_after_r2scan": {"lattice_angstrom": [[10.97, 0.0, 0.0], [-5.485, 9.5, 0.0], [0.0, 0.0, 29.026]], "sites_fractional": [["W", 0.1121, 0.6604, 0.0546], ["S", 0.7789, 0.3276, 0.0001], ["S", 0.7796, 0.3274, 0.1081], ["W", 0.2788, 0.9946, 0.0543], ["S", 0.9458, 0.6608, 0.0013], ["S", 0.9457, 0.6606, 0.1089], ["W", 0.112, 0.1609, 0.0538], ["S", 0.78, 0.8271, 1.0], ["S", 0.7778, 0.827, 0.1081], ["W", 0.2791, 0.4945, 0.0534], ["S", 0.9452, 0.1606, 0.9997], ["S", 0.9444, 0.1596, 0.1077], ["W", 0.4461, 0.8276, 0.0541], ["S", 0.1116, 0.4947, 0.9997], ["S", 0.1131, 0.4933, 0.1078], ["W", 0.4454, 0.3273, 0.0536], ["S", 0.112, 0.9937, 0.0002], ["S", 0.1127, 0.9955, 0.1086], ["W", 0.6121, 0.6607, 0.0538], ["S", 0.2786, 0.3271, 0.9994], ["S", 0.2793, 0.3285, 0.1071], ["W", 0.7785, 0.9937, 0.0537], ["S", 0.4461, 0.6617, 0.9996], ["S", 0.4453, 0.6602, 0.1079], ["W", 0.6124, 0.1606, 0.0541], ["S", 0.2786, 0.8275, 0.0007], ["S", 0.2794, 0.8277, 0.1083], ["W", 0.7791, 0.4941, 0.0545], ["S", 0.4454, 0.1599, 1.0], ["S", 0.4459, 0.1616, 0.1081], ["W", 0.9459, 0.8276, 0.0547], ["S", 0.6134, 0.4945, 0.9999], ["S", 0.6111, 0.4937, 0.108], ["W", 0.9457, 0.3273, 0.0539], ["S", 0.6119, 0.9941, 0.9998], ["S", 0.6127, 0.9941, 0.1082], ["O", 0.3181, 0.7934, 0.4994], ["Ge", 0.6937, 0.6097, 0.5165], ["O", 0.9257, 0.1421, 0.3655], ["O", 0.088, 0.5493, 0.6392], ["O", 0.9223, 0.1021, 0.5843], ["O", 0.0241, 0.6712, 0.7323], ["O", 0.0784, 0.8443, 0.3419], ["O", 0.5587, 0.2555, 0.4613], ["Si", 0.5812, 0.8703, 0.7765], ["O", 0.7647, 0.5437, 0.4744], ["Si", 0.7233, 0.3756, 0.7241], ["O", 0.725, 0.2722, 0.2181], ["O", 0.4561, 0.4248, 0.7584], ["O", 0.0292, 0.5681, 0.4731], ["O", 0.9841, 0.8956, 0.5767], ["Ge", 0.9968, 0.4911, 0.5868], ["Ge", 0.751, 0.6713, 0.2431], ["Si", 0.9224, 0.6958, 0.8791], ["O", 0.8213, 0.5505, 0.9057], ["O", 0.4596, 0.5505, 0.6748], ["O", 0.771, 0.5448, 0.2127], ["O", 0.3178, 0.7608, 0.8909], ["O", 0.8175, 0.0709, 0.2698], ["O", 0.2735, 0.0001, 0.5159], ["O", 0.1858, 0.161, 0.5636], ["O", 0.018, 0.2801, 0.6609], ["O", 0.4851, 0.8962, 0.8126], ["O", 0.2232, 0.6683, 0.7988], ["O", 0.2735, 0.5979, 0.4192], ["O", 0.9922, 0.4146, 0.8], ["Si", 0.2022, 0.2679, 0.2322], ["Si", 0.4919, 0.7069, 0.6903], ["Ge", 0.1988, 0.1065, 0.5084], ["O", 0.9823, 0.6351, 0.5686], ["O", 0.8803, 0.0336, 0.7132], ["Ge", 0.4937, 0.4262, 0.6998], ["O", 0.0097, 0.5008, 0.2132], ["O", 0.4164, 0.6313, 0.326], ["Si", 0.7261, 0.9849, 0.6931], ["O", 0.1813, 0.663, 0.337], ["Ge", 0.2854, 0.3214, 0.7791], ["O", 0.6493, 0.9343, 0.3575], ["O", 0.7296, 0.6161, 0.5753], ["Ge", 0.8933, 0.7759, 0.3401], ["O", 0.1015, 0.296, 0.1984], ["O", 0.8178, 0.7256, 0.7682], ["O", 0.8929, 0.7194, 0.6555], ["O", 0.0229, 0.0374, 0.4914], ["Ge", 0.9757, 0.3942, 0.4898], ["Ge", 0.0151, 0.3054, 0.3916], ["O", 0.974, 0.6378, 0.3917], ["O", 0.6843, 0.1111, 0.435], ["O", 0.6371, 0.9908, 0.7366], ["Ge", 0.3397, 0.7667, 0.4421], ["Ge", 0.0437, 0.7941, 0.6901], ["O", 0.8725, 0.4513, 0.2961], ["Ge", 0.0541, 0.0864, 0.702], ["O", 0.2838, 0.4055, 0.2658], ["O", 0.3883, 0.2474, 0.683], ["O", 0.3301, 0.2574, 0.2083], ["O", 0.6665, 0.4614, 0.6924], ["O", 0.5752, 0.6348, 0.2461], ["Ge", 0.9018, 0.7214, 0.5957], ["O", 0.5948, 0.2203, 0.7347], ["Ge", 0.2645, 0.5726, 0.359], ["Ge", 0.6236, 0.5051, 0.3696], ["O", 0.2437, 0.436, 0.8064], ["O", 0.1599, 0.2313, 0.7356], ["O", 0.8434, 0.3277, 0.5994], ["Ge", 0.4482, 0.527, 0.2872], ["Ge", 0.8538, 0.8532, 0.8104], ["O", 0.753, 0.6845, 0.3803], ["Si", 0.893, 0.8939, 0.4711], ["Si", 0.7997, 0.3604, 0.3421], ["O", 0.064, 0.7904, 0.9093], ["O", 0.2928, 0.199, 0.8155], ["O", 0.3817, 0.7423, 0.6638], ["Si", 0.1559, 0.506, 0.7848], ["O", 0.5195, 0.4766, 0.5103], ["O", 0.1693, 0.3894, 0.3586], ["Si", 0.6436, 0.1785, 0.4784], ["O", 0.3735, 0.8931, 0.5818], ["O", 0.0948, 0.0813, 0.6451], ["Ge", 0.9313, 0.6373, 0.4497], ["Si", 0.129, 0.7481, 0.37], ["O", 0.5183, 0.8189, 0.4402], ["O", 0.8558, 0.3771, 0.6995], ["Ge", 0.672, 0.9522, 0.4174], ["Ge", 0.9226, 0.991, 0.2638], ["O", 0.9736, 0.6551, 0.8313], ["Ge", 0.8401, 0.4427, 0.2365], ["O", 0.0991, 0.1142, 0.2565], ["O", 0.8568, 0.8488, 0.2247], ["Ge", 0.7792, 0.0809, 0.3284], ["O", 0.0323, 0.9868, 0.8072], ["O", 0.2967, 0.2404, 0.4694], ["Si", 0.0438, 0.0593, 0.5924], ["O", 0.0673, 0.4343, 0.5427], ["O", 0.491, 0.7229, 0.7468], ["O", 0.651, 0.8232, 0.6745], ["Ge", 0.4305, 0.1266, 0.709], ["O", 0.7615, 0.7883, 0.5041], ["O", 0.6975, 0.3988, 0.3703], ["Ge", 0.8763, 0.1982, 0.6211], ["O", 0.7689, 0.4507, 0.774], ["Ge", 0.8984, 0.6244, 0.7769], ["O", 0.5011, 0.4544, 0.414], ["O", 0.3112, 0.0156, 0.7508], ["O", 0.9776, 0.8136, 0.4548], ["Ge", 0.4772, 0.3568, 0.464], ["O", 0.8196, 0.9409, 0.4321], ["O", 0.1571, 0.4948, 0.7287], ["O", 0.7268, 0.081, 0.6509], ["O", 0.1753, 0.833, 0.6501], ["O", 0.2528, 0.836, 0.4082], ["O", 0.7139, 0.1965, 0.3266], ["O", 0.0649, 0.939, 0.7211], ["O", 0.5397, 0.0546, 0.5142], ["O", 0.8211, 0.6555, 0.2952], ["O", 0.718, 0.8893, 0.8049], ["O", 0.918, 0.3867, 0.3804], ["O", 0.2407, 0.9225, 0.8372], ["O", 0.8884, 0.923, 0.3202], ["O", 0.0324, 0.3089, 0.4518], ["Ge", 0.2081, 0.023, 0.7973], ["O", 0.7943, 0.2924, 0.5012], ["O", 0.84, 0.7804, 0.8652], ["Ge", 0.0308, 0.4324, 0.6863], ["O", 0.5275, 0.4504, 0.3184], ["O", 0.4539, 0.0307, 0.6662], ["Ge", 0.3152, 0.8123, 0.8345], ["Ge", 0.3467, 0.8687, 0.6407], ["Si", 0.3773, 0.9396, 0.5287], ["H", 0.0847, 0.3742, 0.2027], ["H", 0.315, 0.1694, 0.1961], ["H", 0.0804, 0.5784, 0.231], ["H", 0.7482, 0.2056, 0.2317], ["H", 0.2438, 0.7595, 0.9098], ["H", 0.9622, 0.4313, 0.8293], ["H", 0.7441, 0.5377, 0.9251], ["H", 0.1315, 0.8779, 0.8948]]}, "definitions": "The barrier for holes is the channel's valence edge less the insulator's, and that for electrons is the insulator's conduction edge less the channel's. By our own rule, the glass's valence edge passes over one filled level for every 20 anions, which in oxides usually puts it 0.2 to 0.7 eV under the highest, and with nitrogen can put it further. Its conduction edge passes over up to as many empty levels that are spread over fewer than ten atoms.", "run_times": ["r²SCAN and HSE06 on the channel in our DFT code, 2 runs (3 to 12 atoms): 22 to 28 s each on 16 vCPUs (AMD EPYC, Intel Xeon).", "melt, quench and vibrations of the glass with PET-MAD, 6 runs (111 atoms): 1,515 to 1,641 s each on 4 vCPUs (AMD EPYC).", "r²SCAN relaxation of the glass in our DFT code, 6 runs (111 atoms): 100 to 684 s each on 16 vCPUs (AMD EPYC).", "levels of the glass in our DFT code, once with HSE06 and twice with dielectric-dependent PBE0, 6 runs (111 atoms): 326 to 715 s each on 16 vCPUs (AMD EPYC, Intel Xeon).", "melt and quench of the film with PET-MAD, 16 runs (141 atoms): 900 to 4,262 s each on 4 vCPUs (AMD EPYC, Intel Xeon).", "relaxation of the sheet on the film with PET-MAD and D3, 16 runs (177 atoms): 357 to 1,102 s each on 4 vCPUs (AMD EPYC, Intel Xeon).", "r²SCAN+rVV10 relaxation of the stack in our DFT code, 16 runs (177 atoms): 71 to 198 s each on 16 vCPUs (AMD EPYC, Intel Xeon)."]}